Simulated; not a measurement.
{"formula": "TaW", "space_group": "Fd-3m", "property": "dilute substitutional solute", "of": {"solute": "Mo"}, "method": {"name": "r²SCAN supercell, relaxed in a fixed cell and corrected for its strain", "program": "dft", "known_error": "In pure non-magnetic metals, plain r²SCAN missed 22 measured heats of solution by 0.13 eV on average and up to 0.5, 32 changes of volume by 0.6 Å³ and up to 3.8, with transition metals' the worst, and 18 bindings with a vacancy by 0.07 eV and up to 0.2, and all three heats at saturation were 0.3 to 0.7 eV too high; no compound was checked."}, "notes": ["One atom of Mo took the place of one of Ta or W in a supercell of 64 atoms that repeats every 11.2 Å, and the atoms were relaxed in the fixed cell. Each of two unlike sites was calculated.", "No site between the atoms was calculated. Each relaxation kept its starting symmetry, so a lower form with less would have been missed. Zero-point motion and the entropy of vibrations are left out.", "The values leave out spin–orbit coupling."], "structure": {"origin_choice": 2, "cell": {"a": 6.449}, "sites": [["Ta", "8a", 0.125, 0.125, 0.125], ["W", "8b", 0.375, 0.375, 0.375]], "relaxed_in": "r²SCAN", "starting_structure": "an ordered model of a disordered alloy, made by putting other elements into a structure from the Materials Project or the Crystallography Open Database and relaxing it with the learned potential PET-OMat"}, "values": {"replaces": "Ta", "heat_of_solution_from_its_element_eV": -0.31, "chemical_potential_of_the_replaced_atom_for_that_heat_from_its_element_eV": -0.03, "heat_of_solution_at_saturation_eV": 0.12, "change_of_volume_Å3_per_solute_atom": -2.3, "strongest_binding_with_a_neighbouring_vacancy_that_is_not_rare_at_that_chemical_potential_eV": -0.26, "that_vacancy_is_of": "Ta"}, "ground_state": {"method": "r²SCAN", "program": "dft", "energy_above_hull_meV_per_atom": 39, "magnetic_order": "none"}, "notes_on_the_results": {"notes": ["Its heat of solution on Ta is −0.31 eV, counted from bcc Mo (space group Im-3m), so dissolving it gives off heat. That is for the growth of the host that favours the solute most, with a chemical potential, counted from the element at 0 K, of −0.03 eV for Ta, in equilibrium with solid Ta₄W₅ (structure by analogy). It would be −0.22 eV on W, in the growth that favours each. At saturation the heat on Ta is 0.12 eV, with chemical potentials, counted from the elements at 0 K, of −0.43 eV for Mo and −0.03 eV for Ta, in equilibrium with solid Ta₄W₅ (structure by analogy) and solid Ta₃WMo from Alexandria. That heat depends on how stable solid Ta₄W₅ and solid Ta₃WMo really are, for which only a predicted structure was used. The higher that is, the less dissolves. The host lies 37 meV per atom above its competing phases, which set the chemical potentials. Its own atoms' are on average that much higher, and one element's may be several times that, which would shift the heats.", "Relaxing moves the nearest atoms: 4 Ta by 0.03 Å inwards on average; 10 W by 0.01 Å inwards on average. By the cell's stress and the host's bulk modulus, each atom of Mo would shrink the crystal by 2.3 Å³, or 14% of a mean atom's volume. The Mo has next to no moment.", "Its binding energy with a vacancy of Ta at 2.79 Å is −0.26 eV, so they repel. There the Mo, which is on Ta, moves 0.09 Å towards the empty site. With other neighbours it is 0.15 eV for W at 3.22 Å and −0.15 eV for W at 2.79 Å. Each is counted from the solute and the vacancy in cells of their own, with every cell corrected for its strain. A lone vacancy takes 3.33 eV on Ta and 4.40 eV on W, in the growth for which the heat of solution is given. A kind that takes over 0.3 eV more than the cheapest is rare, and its binding doesn't count.", "The remaining notes are on the crystal's structure and ground state.", "The crystal lies 39 meV per atom above another structure of this formula, one from OQMD in space group Imma."]}, "run_times": {"this_property": ["Choice of a supercell: 3 s on 16 vCPUs (AMD EPYC).", "r²SCAN single point, 3 runs (4 atoms, 3,456 k-points): 7 to 9 s each on 4 vCPUs (AMD EPYC), summing to 25 s.", "r²SCAN single point, 17 runs: from 48 s (64 atoms, 3×3×3 k-mesh, spin-polarised) to 5.1 min (63 atoms, 6×6×6 k-mesh) on 16 vCPUs (AMD EPYC), summing to 32 min.", "r²SCAN relaxation in a fixed cell, 14 runs (3×3×3 k-mesh): from 25 s (64 atoms, 2 steps) to 88 s (64 atoms, 4 steps) on 16 vCPUs (AMD EPYC), summing to 13 min.", "Together these used 12 vCPU-hours.", "Its runs, timed or not, include those on the perfect crystal, but not any shared ones behind its elements' energies and its competing phases."]}}